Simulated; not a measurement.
{"material": "amorphous P₁O₂.₁₄N₀.₂₄ on monolayer MoS₂", "family": "amorphous insulators on monolayer channels", "design": {"channel": "MoS2", "host": "P", "guest": null, "share": 0.1, "nitrogen": 0.1}, "what": "one periodic stack of amorphous P₁O₂.₁₄N₀.₂₄ and monolayer MoS₂, with two interfaces", "formula": "Mo12H8N9O83P37S24", "method": "A stack is periodic, with one perfect trigonal prismatic sheet of 12 formula units between the two faces of a film of the insulator. The film was melted and quenched alone by the learned potential PET-MAD, with every mass set to 25 u, and four hydrogens on each face, which extra anions balance (two H₂O in an oxide). Restraints kept it within 21 Å, the anions apart, and each hydrogen on an anion near its face. That potential, with D3's dispersion, laid the sheet on the film and set the stack's height. Then r²SCAN+rVV10 relaxed its atoms for up to about eight steps at Γ, and r²SCAN at one other k-point lined up the sheet and the film's middle by the potentials at their atoms. The insulator's edges are medians over 4 cells of the glass alone, which PET-MAD quenched and r²SCAN relaxed. They are from PBE0 with 1/ε∞ of exact exchange, in one snapshot of PET-MAD's zero-point and 300 K vibrations. The sheet is cut from the 2H crystal, as r²SCAN+rVV10 relaxes that. Its edges are the free sheet's in HSE06, each moved as spin–orbit coupling moves r²SCAN's. The code is our DFT code, but for the crystal, the spin–orbit shifts and the glass's ε∞, which are VASP's.", "check_against_measurements": {"summary": "This method failed its check, against 20 barriers for holes by photoemission on MoS₂ and WS₂ of one or more layers. A change of insulator was 1.31 eV off (root mean square), where 0.5 was allowed and predicting no change gives 1.28. The values were 1.0 eV off, and the worst, one each of TiO₂ and ZnO, 2.5 eV. Three changes of channel on silica were 0.95 eV off, against 0.57. Six conduction edges by internal photoemission were from 0.4 eV too low to 1.4 eV too high. These figures are from before hydrogen was tethered to the anions in the melt. The channel's gap, which the barrier for electrons subtracts, is unchecked, as are the density, the permittivity and the bonds.", "properties": {}}, "caveats": ["The barriers rest on the dipoles of the film's faces, which the potential and the assumed amount of hydrogen set, and the standard errors leave that out. The potential feels no long-range field, and nothing keeps a film unpolarised. So a stack's barriers are for the film's middle, between faces whose own can differ by 2 eV. An insulator that is grown on a sheet may meet it quite differently, and its screening of the sheet's gap isn't included.", "A stack has a gap if r²SCAN gives it over 0.3 eV at its one k-point. The others are averaged in, and the mean is unsound if they are the majority.", "By our own rule, a cell is partly crystallised if its cations' strongest Bragg peak is over half a perfect crystal's. Glassy ones have 0.15 to 0.4 of it, and some lie between.", "The hybrid's gaps of these glasses can miss those of real films by about 2 eV either way. Silica's is 9.9 eV against a measured 8.9 (Afanas'ev and Stesmans, 2000).", "The quick quench leaves defects in some films, such as molecules of water, or silicon with under four anions."], "this_stack": {"electron_barrier_ev": null, "hole_barrier_ev": null, "r2scan_gap_at_one_k_point_ev": 0.06}, "mean_of_all_stacks": {"electron_barrier_ev": null, "hole_barrier_ev": null, "percent_with_a_gap": 43.75}, "partly_crystallised": false, "strongest_bragg_peak_of_the_cations": 0.238, "closest_pair_across_without_hydrogen": {"atoms": "S–O", "angstrom": 3.08}, "hydrogens_on_no_anion": 0, "oxygens_with_two_or_more_hydrogens": 0, "quench_ps": 15.3, "structure_from_learned_potential": {"lattice_angstrom": [[11.0, 0.0, 0.0], [-5.5, 9.526, 0.0], [0.0, 0.0, 29.311]], "sites_fractional": [["Mo", 0.1695, 0.6625, 0.0514], ["S", 0.8378, 0.3315, 0.9981], ["S", 0.8372, 0.3309, 0.1043], ["Mo", 0.3367, 0.996, 0.0511], ["S", 0.0037, 0.6632, 0.9984], ["S", 0.0039, 0.6632, 0.1048], ["Mo", 0.169, 0.162, 0.0517], ["S", 0.837, 0.8287, 0.9991], ["S", 0.8372, 0.8311, 0.1047], ["Mo", 0.335, 0.4961, 0.0522], ["S", 0.0039, 0.1634, 0.998], ["S", 0.0024, 0.1633, 0.1043], ["Mo", 0.5028, 0.8297, 0.0514], ["S", 0.1699, 0.4966, 0.9985], ["S", 0.1683, 0.4965, 0.1049], ["Mo", 0.5037, 0.3302, 0.0517], ["S", 0.1695, 0.9959, 0.9983], ["S", 0.1714, 0.9962, 0.1043], ["Mo", 0.6696, 0.6627, 0.0519], ["S", 0.3355, 0.3299, 0.9993], ["S", 0.3357, 0.3288, 0.1049], ["Mo", 0.8372, 0.997, 0.0511], ["S", 0.5018, 0.6615, 0.999], ["S", 0.5029, 0.664, 0.105], ["Mo", 0.671, 0.1646, 0.0511], ["S", 0.3363, 0.8292, 0.9981], ["S", 0.336, 0.8295, 0.104], ["Mo", 0.8376, 0.4971, 0.0514], ["S", 0.5033, 0.1643, 0.9984], ["S", 0.5034, 0.1626, 0.1043], ["Mo", 0.0042, 0.8295, 0.0517], ["S", 0.6706, 0.4972, 0.9988], ["S", 0.6712, 0.4974, 0.1045], ["Mo", 0.0033, 0.3306, 0.0513], ["S", 0.6694, 0.9964, 0.9983], ["S", 0.6716, 0.9982, 0.1036], ["N", 0.1591, 0.5929, 0.3822], ["O", 0.3264, 0.837, 0.529], ["O", 0.0737, 0.873, 0.2923], ["O", 0.8258, 0.679, 0.2988], ["O", 0.3942, 0.6546, 0.4172], ["O", 0.3377, 0.5414, 0.3408], ["O", 0.8232, 0.1156, 0.5643], ["P", 0.4526, 0.0354, 0.6254], ["P", 0.0779, 0.5555, 0.6316], ["N", 0.2818, 0.4096, 0.6463], ["P", 0.542, 0.7883, 0.4046], ["P", 0.1491, 0.837, 0.6577], ["O", 0.2026, 0.3909, 0.409], ["O", 0.6162, 0.7775, 0.6307], ["P", 0.4039, 0.8912, 0.2194], ["O", 0.5641, 0.9137, 0.6942], ["P", 0.6052, 0.0725, 0.3941], ["P", 0.4142, 0.9404, 0.7966], ["O", 0.6249, 0.3356, 0.2005], ["P", 0.5441, 0.1799, 0.4801], ["P", 0.1411, 0.7691, 0.8372], ["N", 0.2318, 0.6128, 0.6506], ["O", 0.1736, 0.151, 0.2788], ["O", 0.012, 0.6305, 0.2654], ["O", 0.4805, 0.8588, 0.7737], ["N", 0.6693, 0.5622, 0.8544], ["P", 0.6537, 0.6934, 0.8577], ["N", 0.5304, 0.0751, 0.3486], ["O", 0.9066, 0.1366, 0.8062], ["O", 0.0853, 0.9307, 0.6522], ["O", 0.3941, 0.3205, 0.3232], ["O", 0.9507, 0.9722, 0.8974], ["O", 0.3, 0.8142, 0.8273], ["P", 0.6219, 0.9156, 0.7431], ["O", 0.7522, 0.0287, 0.8913], ["N", 0.2095, 0.1672, 0.6106], ["O", 0.9753, 0.4347, 0.3187], ["O", 0.533, 0.9079, 0.1919], ["O", 0.6922, 0.0764, 0.7558], ["N", 0.0159, 0.6731, 0.3521], ["P", 0.2653, 0.5306, 0.3907], ["P", 0.5321, 0.4125, 0.2155], ["O", 0.0597, 0.6972, 0.6334], ["O", 0.1359, 0.2548, 0.2075], ["O", 0.1606, 0.9053, 0.8651], ["P", 0.8886, 0.1018, 0.6052], ["O", 0.5117, 0.9105, 0.4127], ["O", 0.0167, 0.2308, 0.6279], ["O", 0.3317, 0.9637, 0.2017], ["P", 0.6198, 0.2001, 0.845], ["O", 0.6984, 0.8426, 0.7504], ["P", 0.2868, 0.5264, 0.6796], ["O", 0.6173, 0.3269, 0.4912], ["N", 0.5444, 0.2833, 0.8331], ["O", 0.2849, 0.8002, 0.326], ["O", 0.3545, 0.085, 0.2918], ["P", 0.49, 0.0738, 0.3003], ["O", 0.5327, 0.9522, 0.6152], ["O", 0.0676, 0.5834, 0.7509], ["O", 0.3077, 0.4943, 0.8909], ["O", 0.6536, 0.2053, 0.8966], ["O", 0.3766, 0.0859, 0.4941], ["O", 0.0174, 0.4812, 0.5897], ["O", 0.9709, 0.4697, 0.6754], ["O", 0.5906, 0.5968, 0.332], ["O", 0.4207, 0.0655, 0.5764], ["O", 0.8288, 0.4002, 0.2483], ["O", 0.1308, 0.0713, 0.8089], ["O", 0.0769, 0.4464, 0.2398], ["O", 0.0636, 0.6424, 0.8635], ["O", 0.41, 0.415, 0.8279], ["O", 0.1491, 0.8094, 0.7105], ["P", 0.2001, 0.7656, 0.3681], ["O", 0.6626, 0.7912, 0.4248], ["O", 0.7721, 0.8408, 0.8364], ["O", 0.8846, 0.4232, 0.4003], ["O", 0.928, 0.0386, 0.2446], ["O", 0.7534, 0.1176, 0.3941], ["N", 0.8947, 0.3159, 0.7462], ["O", 0.1187, 0.9292, 0.5668], ["O", 0.1284, 0.0312, 0.2011], ["O", 0.606, 0.2121, 0.2737], ["P", 0.0168, 0.4376, 0.7221], ["O", 0.303, 0.9059, 0.6434], ["O", 0.7783, 0.0412, 0.6477], ["P", 0.0263, 0.6997, 0.7436], ["P", 0.9851, 0.4762, 0.2674], ["P", 0.4055, 0.9881, 0.5276], ["O", 0.4825, 0.3776, 0.9057], ["P", 0.6817, 0.5397, 0.3094], ["P", 0.6963, 0.2675, 0.2296], ["P", 0.6254, 0.907, 0.6448], ["O", 0.5136, 0.15, 0.6575], ["O", 0.6231, 0.5015, 0.2588], ["P", 0.9892, 0.5141, 0.368], ["O", 0.1496, 0.4281, 0.7165], ["P", 0.8327, 0.1944, 0.7811], ["O", 0.5407, 0.7826, 0.3487], ["P", 0.3557, 0.5221, 0.8399], ["O", 0.4783, 0.9556, 0.2683], ["O", 0.3614, 0.014, 0.7695], ["O", 0.1994, 0.363, 0.5639], ["O", 0.3098, 0.7322, 0.2264], ["O", 0.6992, 0.4371, 0.3349], ["P", 0.1856, 0.2985, 0.6092], ["P", 0.3329, 0.2177, 0.2871], ["O", 0.8852, 0.6618, 0.7309], ["P", 0.1737, 0.0511, 0.8533], ["P", 0.482, 0.6466, 0.3189], ["P", 0.0937, 0.0103, 0.6009], ["P", 0.9882, 0.7258, 0.3032], ["O", 0.4729, 0.663, 0.2698], ["P", 0.5348, 0.4075, 0.8544], ["O", 0.4094, 0.6044, 0.7089], ["O", 0.7554, 0.2493, 0.8178], ["P", 0.7946, 0.9248, 0.884], ["O", 0.5672, 0.0679, 0.5098], ["O", 0.549, 0.145, 0.4286], ["O", 0.224, 0.856, 0.4073], ["O", 0.7227, 0.1703, 0.2033], ["O", 0.9393, 0.9882, 0.6016], ["P", 0.0758, 0.1092, 0.2327], ["O", 0.6881, 0.7717, 0.907], ["O", 0.2594, 0.53, 0.8087], ["O", 0.0783, 0.7839, 0.7908], ["O", 0.3997, 0.2765, 0.2377], ["O", 0.2387, 0.1453, 0.8924], ["O", 0.5078, 0.6716, 0.8424], ["O", 0.5232, 0.0355, 0.8353], ["H", 0.3597, 0.6903, 0.2429], ["H", 0.6164, 0.0033, 0.1952], ["H", 0.1966, 0.002, 0.2099], ["H", 0.1036, 0.3168, 0.2204], ["H", 0.6969, 0.1479, 0.9037], ["H", 0.3568, 0.4611, 0.9103], ["H", 0.9866, 0.0451, 0.9209], ["H", 0.3995, 0.2828, 0.9085]]}, "structure_after_r2scan": {"lattice_angstrom": [[11.0, 0.0, 0.0], [-5.5, 9.526, 0.0], [0.0, 0.0, 29.311]], "sites_fractional": [["Mo", 0.1599, 0.6003, 0.0514], ["S", 0.8267, 0.2675, 0.9986], ["S", 0.8279, 0.2678, 0.1053], ["Mo", 0.3268, 0.9335, 0.0515], ["S", 0.993, 0.6004, 0.9985], ["S", 0.9941, 0.6004, 0.1053], ["Mo", 0.1605, 0.0998, 0.0524], ["S", 0.8265, 0.7656, 0.9992], ["S", 0.827, 0.7671, 0.1055], ["Mo", 0.3263, 0.4336, 0.0523], ["S", 0.9948, 0.1005, 0.9991], ["S", 0.9929, 0.1008, 0.105], ["Mo", 0.4932, 0.7672, 0.052], ["S", 0.1607, 0.434, 0.9985], ["S", 0.1594, 0.4343, 0.1052], ["Mo", 0.4935, 0.2669, 0.0521], ["S", 0.1598, 0.9335, 0.9986], ["S", 0.1606, 0.9327, 0.105], ["Mo", 0.6597, 0.6, 0.0522], ["S", 0.3263, 0.2666, 0.9994], ["S", 0.3268, 0.2669, 0.1057], ["Mo", 0.8265, 0.9331, 0.052], ["S", 0.4927, 0.5998, 0.9989], ["S", 0.4931, 0.601, 0.1055], ["Mo", 0.6605, 0.1012, 0.0522], ["S", 0.3271, 0.767, 0.9982], ["S", 0.3254, 0.7663, 0.1047], ["Mo", 0.8271, 0.4339, 0.052], ["S", 0.4942, 0.1011, 0.9984], ["S", 0.492, 0.0994, 0.105], ["Mo", 0.9935, 0.7668, 0.052], ["S", 0.6603, 0.4338, 0.9989], ["S", 0.6603, 0.4334, 0.1053], ["Mo", 0.9937, 0.268, 0.0517], ["S", 0.6599, 0.9347, 0.9993], ["S", 0.6608, 0.934, 0.1052], ["N", 0.1176, 0.5943, 0.393], ["O", 0.3936, 0.8884, 0.5268], ["O", 0.037, 0.8416, 0.2862], ["O", 0.7858, 0.6834, 0.308], ["O", 0.345, 0.6966, 0.4347], ["O", 0.3137, 0.5381, 0.3697], ["O", 0.8594, 0.1317, 0.5592], ["P", 0.5024, 0.0697, 0.6228], ["P", 0.1296, 0.5941, 0.622], ["N", 0.3241, 0.439, 0.6325], ["P", 0.5068, 0.8037, 0.4238], ["P", 0.1985, 0.8714, 0.654], ["O", 0.1721, 0.4253, 0.4417], ["O", 0.6586, 0.8058, 0.6197], ["P", 0.364, 0.8782, 0.2227], ["O", 0.5945, 0.919, 0.6861], ["P", 0.5864, 0.0862, 0.394], ["P", 0.4266, 0.9958, 0.7938], ["O", 0.6533, 0.3925, 0.2245], ["P", 0.5585, 0.2318, 0.4755], ["P", 0.1734, 0.7825, 0.833], ["N", 0.282, 0.6464, 0.6423], ["O", 0.1504, 0.1493, 0.2753], ["O", 0.9212, 0.5758, 0.273], ["O", 0.4732, 0.9425, 0.7515], ["N", 0.673, 0.5863, 0.8606], ["P", 0.6565, 0.7171, 0.8615], ["N", 0.4806, 0.0495, 0.353], ["O", 0.8885, 0.1697, 0.8049], ["O", 0.1383, 0.9688, 0.6484], ["O", 0.3539, 0.3126, 0.3268], ["O", 0.9523, 0.957, 0.9058], ["O", 0.3385, 0.8548, 0.8231], ["P", 0.6223, 0.9534, 0.7378], ["O", 0.7929, 0.0631, 0.8959], ["N", 0.2478, 0.1938, 0.5997], ["O", 0.9314, 0.4178, 0.333], ["O", 0.4907, 0.8947, 0.1937], ["O", 0.7189, 0.1172, 0.7375], ["N", 0.9813, 0.6682, 0.3552], ["P", 0.2296, 0.5499, 0.414], ["P", 0.5215, 0.4278, 0.2241], ["O", 0.1096, 0.733, 0.6286], ["O", 0.1372, 0.2835, 0.2078], ["O", 0.1634, 0.904, 0.8597], ["P", 0.9267, 0.1217, 0.6001], ["O", 0.5106, 0.9477, 0.4267], ["O", 0.0564, 0.2553, 0.6209], ["O", 0.2885, 0.946, 0.2042], ["P", 0.6591, 0.2488, 0.8333], ["O", 0.6598, 0.8696, 0.7659], ["P", 0.3301, 0.5497, 0.6689], ["O", 0.612, 0.3779, 0.4853], ["N", 0.5685, 0.3186, 0.8345], ["O", 0.2493, 0.781, 0.3302], ["O", 0.3211, 0.0783, 0.2947], ["P", 0.4543, 0.0633, 0.3038], ["O", 0.5795, 0.9864, 0.6089], ["O", 0.1117, 0.6051, 0.7388], ["O", 0.2984, 0.5096, 0.8829], ["O", 0.7352, 0.2583, 0.8779], ["O", 0.398, 0.1196, 0.4948], ["O", 0.0808, 0.5316, 0.5776], ["O", 0.0172, 0.4962, 0.6624], ["O", 0.5572, 0.5957, 0.3479], ["O", 0.4666, 0.1081, 0.5759], ["O", 0.8212, 0.3238, 0.2566], ["O", 0.0713, 0.0295, 0.8075], ["O", 0.0783, 0.4627, 0.2609], ["O", 0.1148, 0.6529, 0.8581], ["O", 0.4255, 0.4405, 0.825], ["O", 0.1948, 0.8415, 0.7067], ["P", 0.1616, 0.7593, 0.3712], ["O", 0.6071, 0.7841, 0.4495], ["O", 0.7839, 0.8596, 0.8416], ["O", 0.8407, 0.4366, 0.4117], ["O", 0.917, 0.0566, 0.2342], ["O", 0.7331, 0.1322, 0.3853], ["N", 0.9419, 0.3384, 0.7332], ["O", 0.1554, 0.945, 0.5632], ["O", 0.1306, 0.0633, 0.194], ["O", 0.5773, 0.2036, 0.2814], ["P", 0.0607, 0.4626, 0.7095], ["O", 0.3528, 0.9386, 0.6412], ["O", 0.8189, 0.0643, 0.6436], ["P", 0.0663, 0.7196, 0.7361], ["P", 0.9517, 0.4509, 0.2807], ["P", 0.4549, 0.0389, 0.5252], ["O", 0.4713, 0.3891, 0.9045], ["P", 0.6394, 0.544, 0.3171], ["P", 0.6689, 0.2629, 0.2376], ["P", 0.6655, 0.9307, 0.6375], ["O", 0.5654, 0.1763, 0.6576], ["O", 0.5662, 0.5255, 0.2688], ["P", 0.9478, 0.5124, 0.3781], ["O", 0.192, 0.4499, 0.7037], ["P", 0.8451, 0.2309, 0.7689], ["O", 0.5111, 0.7844, 0.3687], ["P", 0.3666, 0.545, 0.8345], ["O", 0.4432, 0.9489, 0.2705], ["O", 0.3469, 0.0666, 0.7845], ["O", 0.2231, 0.3805, 0.5526], ["O", 0.2743, 0.721, 0.2331], ["O", 0.6598, 0.4318, 0.3341], ["P", 0.2199, 0.3221, 0.5981], ["P", 0.3067, 0.215, 0.289], ["O", 0.9282, 0.6834, 0.7203], ["P", 0.1648, 0.0431, 0.8443], ["P", 0.4429, 0.6442, 0.3405], ["P", 0.1338, 0.0331, 0.5954], ["P", 0.9408, 0.7056, 0.3054], ["O", 0.4159, 0.6559, 0.2926], ["P", 0.5419, 0.431, 0.8559], ["O", 0.4525, 0.6185, 0.6987], ["O", 0.7595, 0.3042, 0.7915], ["P", 0.8098, 0.9417, 0.8898], ["O", 0.6108, 0.1397, 0.5053], ["O", 0.5573, 0.1905, 0.4246], ["O", 0.1936, 0.8672, 0.4058], ["O", 0.6416, 0.1664, 0.1998], ["O", 0.9789, 0.0086, 0.5985], ["P", 0.0677, 0.1288, 0.2269], ["O", 0.6808, 0.7951, 0.9102], ["O", 0.2846, 0.5576, 0.7985], ["O", 0.1068, 0.7855, 0.7855], ["O", 0.3934, 0.2787, 0.2424], ["O", 0.2443, 0.1518, 0.8781], ["O", 0.5145, 0.6952, 0.8425], ["O", 0.5632, 0.0814, 0.824], ["H", 0.3145, 0.6859, 0.2566], ["H", 0.5647, 0.9949, 0.1927], ["H", 0.1738, 0.0082, 0.205], ["H", 0.1086, 0.3426, 0.2246], ["H", 0.7723, 0.1927, 0.8826], ["H", 0.3433, 0.4812, 0.9058], ["H", 0.9943, 0.0211, 0.9322], ["H", 0.3884, 0.2938, 0.9043]]}, "definitions": "The barrier for holes is the channel's valence edge less the insulator's, and that for electrons is the insulator's conduction edge less the channel's. By our own rule, the glass's valence edge passes over one filled level for every 20 anions, which in oxides usually puts it 0.2 to 0.7 eV under the highest, and with nitrogen can put it further. Its conduction edge passes over up to as many empty levels that are spread over fewer than ten atoms.", "notes_on_the_results": {"why_null": "Most of this design's stacks have no gap, so charge can cross their interfaces and pin the line-up. The mean barriers are left null, as are those of each stack with no gap."}, "run_times": ["r²SCAN and HSE06 on the channel in our DFT code, 2 runs (3 to 12 atoms): 8 to 30 s each on 16 vCPUs (AMD EPYC, Intel Xeon).", "melt, quench and vibrations of the glass with PET-MAD, 6 runs (115 atoms): 1,892 to 2,780 s each on 4 vCPUs (AMD EPYC).", "r²SCAN relaxation of the glass in our DFT code, 4 runs (115 atoms): 360 to 850 s each on 16 vCPUs (AMD EPYC, Intel Xeon).", "levels of the glass in our DFT code, once with HSE06 and twice with dielectric-dependent PBE0, 4 runs (115 atoms): 270 to 405 s each on 16 vCPUs (AMD EPYC).", "r²SCAN relaxation of the glass in our DFT code, with no result, 2 runs: 661 to 1,967 s each on 16 vCPUs (AMD EPYC).", "melt and quench of the film with PET-MAD, 16 runs (137 atoms): 954 to 2,561 s each on 4 vCPUs (AMD EPYC, Intel Xeon).", "relaxation of the sheet on the film with PET-MAD and D3, 16 runs (173 atoms): 569 to 816 s each on 4 vCPUs (AMD EPYC).", "r²SCAN+rVV10 relaxation of the stack in our DFT code, 16 runs (173 atoms): 70 to 200 s each on 16 vCPUs (AMD EPYC, Intel Xeon)."]}